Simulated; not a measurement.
{"formula": "CaPd2Al3", "space_group": "P6/mmm", "property": "Bader charges", "method": {"name": "r²SCAN, with Bader's analysis of the density", "program": "our DFT code", "known_error": "In our tests on over 100 crystals, our DFT code's and VASP's mean charges of an element differed by 0.01 e in the median, and by about 0.3 e at most, in perchlorates, where our DFT code's match a calculation with all the electrons."}, "notes": ["Sites are numbered by element in the order of the structure's list, and are given only where an element's atoms differ by 0.05 e or more.", "A Bader charge is not an oxidation state: in a salt it's usually smaller, and in an alloy it also counts how the atoms share the space.", "Our own script averages the atoms' charges, and gives any maximum of the density on a bond between two like atoms of a non-metal or metalloid to those atoms.", "Electrons between the atoms, as in an electride, count as an atom's unless the density has a maximum there."], "structure": {"cell": {"a": 9.362, "c": 4.237}, "sites": [["Ca", "1a", 0, 0, 0], ["Ca", "2d", "1/3", "2/3", 0.5], ["Pd", "6l", 0.1833, 0.3666, 0], ["Al", "3f", 0.5, 0, 0], ["Al", "6k", 0.3036, 0, 0.5]], "relaxed_in": "r²SCAN", "starting_structure": "a measured one from the Crystallography Open Database"}, "values": {"mean_charges_e": {"Ca": 1.4, "Pd": -2.42, "Al": 1.15}, "charges_of_unlike_sites_e": {"Al1": 1.19, "Al2": 1.13}, "mean_basin_volumes_Å3": {"Ca": 13.6, "Pd": 28.7, "Al": 12.1}}, "ground_state": {"method": "r²SCAN", "program": "our DFT code", "energy_above_hull_meV_per_atom": 0, "magnetic_order": "none"}, "run_times": {"this_property": ["Our DFT code, r²SCAN single point with Bader charges (18 atoms, 324 k-points): 2.0 min on 4 vCPUs (Intel Xeon)."]}}